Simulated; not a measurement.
{"formula": "Ca3GeO", "space_group": "Pnma", "property": "effective masses", "method": {"name": "r²SCAN without spin–orbit coupling or phonons, as the bare bands' conductivity masses, averaged over each edge's carriers at 300 K", "program": "The DFT code and BoltzTraP2 26.3.1", "known_error": "In our tests against HSE06 with spin–orbit coupling, r²SCAN's mean masses were 8% off for the electrons of 12 semiconductors and 13% off for the holes of nine, which were mostly too light."}, "notes": ["A carrier's mass is the harmonic mean over directions.", "The distance to the next band is the least at one k-point, among the states within 0.1 eV of the edge."], "caution": "The crystal's structure or ground state is in some doubt; see the notes after the results.", "values": {"electron_mass_mₑ": 0.18, "electron_masses_by_direction_mₑ": {"along b": 0.17, "along a": 0.18, "along c": 0.19}, "electron_density_of_states_mass_mₑ": 0.35, "effective_density_of_conduction_states_at_300_K_per_cm3": 5.2e+18, "conduction_bottom_at": "Γ", "distance_to_the_next_conduction_band_eV": 0.01, "hole_mass_mₑ": 0.17, "hole_masses_by_direction_mₑ": {"along b": 0.15, "along c": 0.17, "along a": 0.18}, "hole_density_of_states_mass_mₑ": 0.34, "effective_density_of_valence_states_at_300_K_per_cm3": 5e+18, "valence_top_at": "Γ", "distance_to_the_next_valence_band_eV": 0.0}, "structure": {"cell": {"a": 6.649, "b": 9.413, "c": 6.669}, "sites": [["Ca", "4c", 0.002, 0.25, 0.0384], ["Ca", "8d", 0.2353, 0.0195, 0.7352], ["Ge", "4c", 0.4934, 0.25, -0.0011], ["O", "4a", 0, 0, 0]], "relaxed_in": "r²SCAN", "starting_structure": "a measured one from the Crystallography Open Database"}, "ground_state": {"method": "r²SCAN", "program": "dft", "energy_above_hull_meV_per_atom": 0, "magnetic_order": "none"}, "notes_on_the_results": {"notes": ["The remaining notes are on the crystal's structure and ground state.", "In r²SCAN, a gap as narrow as this crystal's is often half the real one, or less."]}, "run_times": {"this_property": ["r²SCAN single point with band energies, 6 runs (20 atoms, 72 k-points): from 9 s (bands at 36 k-points) to 54 s (bands at 253 k-points) on 16 vCPUs, summing to 3.0 min.", "BoltzTraP2, band interpolation and Boltzmann transport (20 atoms, 5 bands, 537 irreducible k-points): 13 s on 4 vCPUs (AMD EPYC).", "Together these used 48 vCPU-minutes."]}}